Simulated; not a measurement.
{"formula": "YSc3Ag4", "space_group": "P4/mmm", "property": "plasma frequency and Fermi velocity", "method": {"name": "r²SCAN", "program": "The DFT code and BoltzTraP2 26.3.1", "known_error": "In our tests on 28 metals, its plasma frequencies missed the measured ones by 13% in the median and were mostly too high, most of all in the magnets Fe and FeSn, at 1.7 and 2.6 times the measured."}, "notes": ["BoltzTraP2 interpolated the bands from 814 irreducible k-points. The sums over the Fermi surface are at 300 K, without spin–orbit coupling. The plasma frequency is Drude's, unscreened. All electrons are taken to have one mean free path λ, which isn't calculated. Correlations that make electrons heavier are left out."], "structure": {"cell": {"a": 3.467, "c": 13.881}, "sites": [["Y", "1a", 0, 0, 0], ["Sc", "1b", 0, 0, 0.5], ["Sc", "2g", 0, 0, 0.258], ["Ag", "2h", 0.5, 0.5, 0.1423], ["Ag", "2h", 0.5, 0.5, 0.3787]], "relaxed_in": "r²SCAN", "starting_structure": "a calculated one from the Alexandria database"}, "values": {"plasma_frequency_eV": 4.8, "rms_fermi_velocity_1e5_m_per_s": 5.19, "resistivity_times_mean_free_path_1e-16_ohm_m2": 11.6, "lowest_plasma_frequency_eV": 4.39, "highest_plasma_frequency_eV": 4.99, "resistivity_times_mean_free_path_along_best_axis_1e-16_ohm_m2": 10.6, "resistivity_times_mean_free_path_along_worst_axis_1e-16_ohm_m2": 14.4}, "ground_state": {"method": "r²SCAN", "program": "dft", "energy_above_hull_meV_per_atom": 6, "magnetic_order": "none"}, "notes_on_the_results": {"notes": ["The plasma frequency is 4.99 eV in the ab plane and 4.39 along c, with a root mean square of 4.80. On their own k-mesh, these sums have 0.68 states per eV and atom at the Fermi level.", "The resistivity times λ is 10.6 × 10⁻¹⁶ Ω m² in the ab plane and 14.4 along c, with a harmonic mean of 11.6."]}, "run_times": {"this_property": ["r²SCAN single point with band energies, 2 runs (8 atoms, 256 k-points): 17 s (bands at 63 k-points) and 19 s (bands at 132 k-points) on 4 vCPUs (AMD EPYC).", "r²SCAN single point with band energies, 5 runs (8 atoms, 256 k-points): from 10 s (bands at 315 k-points) to 17 s (bands at 814 k-points) on 16 vCPUs (AMD EPYC), summing to 68 s.", "BoltzTraP2, band interpolation and Boltzmann transport, 4 runs (8 atoms, 8 bands): from 8 s (63 irreducible k-points) to 13 s (814 irreducible k-points) on 4 vCPUs (AMD EPYC), summing to 39 s.", "Together these used 23 vCPU-minutes."]}}